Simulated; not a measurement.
{"formula": "Cs2LiLuCl6", "space_group": "Fm-3m", "property": "surface energy and band edges", "of": {"face": "(1 1 0)", "termination": "half a plane of Cl, with Cs2LiLuCl2 at 1.82 Å beneath it as cut"}, "method": {"name": "r²SCAN+rVV10 on a slab, with HSE06 for the band edges that are marked so", "program": "dft", "known_error": "In our tests on ten faces, ionisation energies were on average 0.4 eV off in HSE06 and 0.8 in r²SCAN, and up to 1.1 and 1.7 too low (MgO), and seven faces' affinities 0.3 and 0.4 eV off on average, and up to 0.9 and 1.2; the surface energy is untested."}, "notes": ["The band edges are the crystal's own, and leave out the face's states in the gap.", "The cut leaves half of one plane on each side, and a face that ends in a whole plane can have very different values.", "The cut breaks 16.0 Cs–Cl (3.64 Å) and 5.3 Li–Cl (2.58 Å) bonds per nm², for the two new faces together.", "The slab is bare and stoichiometric. A learned potential (PET-OMat) chose its cut and starting positions, from which r²SCAN+rVV10 relaxed it, with its middle held. A reconstruction may have been missed.", "The remaining notes are on the crystal's structure and ground state.", "The gap of a halide in r²SCAN+rVV10 is typically 25 to 35% too narrow, by our tests."], "values": {"surface_energy_J_per_m2": 0.32, "ionisation_energy_eV": 7.92, "electron_affinity_eV": 2.14, "ionisation_energy_hse06_eV": 8.51, "electron_affinity_hse06_eV": 1.79, "gap_at_face_eV": 5.12, "filled_surface_states_above_valence_top_eV": 0.66, "tensile_surface_stress_averaged_over_directions_N_per_m": 0.1, "outer_atoms_move_out_from_slab_middle_A": {"Cl": -0.04}}, "structure": {"cell": {"a": 10.306}, "sites": [["Cs", "8c", 0.25, 0.25, 0.25], ["Li", "4a", 0, 0, 0], ["Lu", "4b", 0.5, 0.5, 0.5], ["Cl", "24e", 0.2502, 0, 0]], "relaxed_in": "r²SCAN+rVV10", "starting_structure": "a calculated one from the Materials Project", "slab": {"atoms": 50, "thickness_A": 18.2, "surface_cell": {"a": 7.29, "b": 10.31, "gamma": 90.0}}}, "ground_state": {"method": "r²SCAN+rVV10", "program": "dft", "energy_above_hull_meV_per_atom": 0, "magnetic_order": "none"}, "run_times": {"this_property": ["The learned potential PET-OMat, first guess at the structure, which DFT may not use (10 atoms): 7 s on 4 vCPUs (AMD EPYC).", "The learned potential PET-OMat, screening and relaxations of candidate slabs, 3 runs (at most 128 atoms): from 34 s (1 face) to 3.8 min (8 faces) on 16 vCPUs, summing to 5.6 min.", "r²SCAN+rVV10 relaxation in a fixed cell, 6 runs (cell with vacuum): from 25 s (30 atoms, 6 k-points, 5 steps) to 63 s (60 atoms, 6 k-points, 6 steps) on 16 vCPUs (Intel Xeon), summing to 3.8 min.", "r²SCAN+rVV10 single point, 6 runs (cell with vacuum): from 16 s (60 atoms, 2 k-points) to 74 s (80 atoms, 6 k-points) on 16 vCPUs (Intel Xeon), summing to 3.3 min.", "r²SCAN+rVV10 single point, 6 runs: from 10 s (10 atoms, 45 k-points) to 63 s (30 atoms, 6 k-points, cell with vacuum) on 4 vCPUs (Intel Xeon), summing to 3.3 min.", "r²SCAN+rVV10 single point with band energies, 3 runs (cell with vacuum): from 55 s (40 atoms, 9 k-points, bands at 16 k-points) to 2.4 min (80 atoms, 6 k-points, bands at 14 k-points) on 16 vCPUs (Intel Xeon), summing to 4.5 min.", "r²SCAN+rVV10 single point with band energies (10 atoms, 3×3×3 k-mesh, bands at 1 k-point): 7 s on 4 vCPUs (Intel Xeon).", "HSE06 single point, 4 runs: from 8 s (10 atoms, 3×3×3 k-mesh) to 1.8 min (60 atoms, 2 k-points, cell with vacuum) on 16 vCPUs (Intel Xeon), summing to 4.0 min.", "Together these used 5.9 vCPU-hours.", "These runs were for 3 cuts of its faces together."]}}